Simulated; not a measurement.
{"material": "amorphous Mg₂Nb₂O₇ on 4H-SiC", "family": "amorphous insulators on GaN and silicon carbide", "design": {"channel": "4H-SiC", "host": "Mg", "guest": "Nb", "share": 0.5, "nitrogen": 0}, "what": "one cell of amorphous Mg₂Nb₂O₇", "formula": "Mg20Nb20O70", "method": "Quenched from the melt with the learned potential PET-MAD, which also gave the vibrations, and relaxed with its cell in r²SCAN (our DFT code). The gap with vibrations is from one snapshot, so its difference from the gap at rest is noisy. A gap is at Γ. It passes over one filled level for every 20 anions, and up to as many empty ones that are spread over fewer than ten atoms. The number of empty levels that are passed over is 1 in r²SCAN, 1 in HSE06, and in dielectric-dependent PBE0 1 at rest and 3 in the snapshot. So those four gaps may not all end on the same level. With 1 empty level passed over in each, and the same filled ones, the gaps would be 3.76, 4.84, 5.84 and 5.66 eV. Our DFT code is version 0.2.0, and VASP is version 6.6.1, in our patched build r10. PET-MAD gives forces in two ways, as the gradient of its energy and by a quicker direct prediction, which needn't agree with it. This cell was quenched with the gradient, and the glasses in the method's own check against measurements with the direct forces. The optical permittivity is from r²SCAN in VASP.", "check_against_measurements": {"summary": "Barriers for holes were compared with 18 photoemission values from three groups, mostly of simple oxides on GaN. A change of insulator within one group's values was 0.63 eV off, against 1.03 eV for predicting no change, but among the metal oxides alone it was hardly better than predicting no change. Barriers for electrons failed the same check (1.6 eV off, no better than no change), and oxynitrides, the interface's own dipole and the other properties are unchecked.", "properties": {"barrier for holes": {"bar": "missed, with an error in a change of 0.63 eV, where 0.5 was allowed and predicting no change gives 1.03", "least_change_taken_as_resolved": "0.65 eV"}}, "failed": {"barrier for electrons": "an error in a change of 1.63 eV, against a bar of 0.50 and 1.60 for predicting no change"}}, "known_limit": "Against 12 measured cases on GaN and SiC, ten of this method's conduction edges were within about 0.8 eV, as often high as low. MgO's was about 3 eV too low, and that of an oxide of Al and Ti 1.5 eV too high. So a change in the barrier for electrons between insulators was no better than predicting none.", "caveats": ["By our own rule, a cell is partly crystallised if its cations' strongest Bragg peak is over half a perfect crystal's. Glassy ones have 0.15 to 0.4 of it, and some lie between.", "The hybrid's gaps of these glasses can miss those of real films by about 2 eV either way. Silica's is 9.9 eV against a measured 8.9 (Afanas'ev and Stesmans, 2000), and MgO's barriers on GaN are 2.3 eV for holes and 0.1 for electrons, against a measured 1.2 and 2.8 (Supardan and colleagues, 2019)."], "quench_ps": 15.3, "partly_crystallised": false, "density_g_cm3": 3.947, "optical_permittivity_zz": 3.642, "gap_ev": {"r2scan": 3.756, "hse06": 4.844, "dielectric_dependent_pbe0": 5.842, "dielectric_dependent_pbe0_with_vibrations": 5.75}, "cations": {"Mg": {"anions_around": 4.75, "median_bond_angstrom": 2.038}, "Nb": {"anions_around": 5.65, "median_bond_angstrom": 1.95}}, "largest_force_left_ev_angstrom": 0.025, "structure_from_learned_potential": {"lattice_angstrom": [[11.338, 0.0, 0.0], [0.0, 11.338, 0.0], [0.0, 0.0, 11.338]], "sites_fractional": [["O", 0.5042, 0.7998, 0.3252], ["Mg", 0.7444, 0.4704, 0.5147], ["O", 0.5614, 0.2417, 0.6796], ["O", 0.8889, 0.0933, 0.3073], ["Mg", 0.2089, 0.0422, 0.1606], ["O", 0.1227, 0.6482, 0.0825], ["Mg", 0.4061, 0.0603, 0.9263], ["O", 0.8964, 0.9082, 0.519], ["O", 0.1203, 0.507, 0.6052], ["Nb", 0.3449, 0.2719, 0.3462], ["O", 0.8683, 0.7134, 0.0283], ["Nb", 0.4794, 0.3687, 0.6385], ["O", 0.5426, 0.999, 0.7177], ["Nb", 0.5825, 0.5742, 0.8252], ["O", 0.2474, 0.0209, 0.9951], ["O", 0.3638, 0.4781, 0.0184], ["O", 0.7194, 0.1932, 0.4329], ["Nb", 0.8413, 0.4391, 0.8462], ["Mg", 0.1336, 0.4213, 0.2446], ["O", 0.4852, 0.2168, 0.2753], ["O", 0.8109, 0.1079, 0.6909], ["Mg", 0.5001, 0.535, 0.115], ["Mg", 0.9349, 0.6254, 0.361], ["O", 0.8211, 0.2773, 0.1826], ["Nb", 0.8715, 0.269, 0.3558], ["O", 0.2435, 0.1465, 0.296], ["O", 0.2748, 0.115, 0.5656], ["O", 0.7241, 0.6688, 0.8015], ["Mg", 0.2746, 0.6272, 0.0054], ["Nb", 0.1523, 0.9818, 0.865], ["O", 0.1366, 0.9476, 0.449], ["O", 0.8255, 0.9733, 0.0741], ["Nb", 0.4472, 0.8316, 0.1768], ["O", 0.9917, 0.5348, 0.8807], ["O", 0.336, 0.6269, 0.5739], ["Nb", 0.9489, 0.0346, 0.168], ["O", 0.8491, 0.5088, 0.6903], ["Nb", 0.3484, 0.3619, 0.9035], ["O", 0.6944, 0.786, 0.6081], ["Nb", 0.8164, 0.6814, 0.6578], ["O", 0.0882, 0.5174, 0.3883], ["Mg", 0.1669, 0.8364, 0.3147], ["Nb", 0.3101, 0.7171, 0.7256], ["O", 0.4571, 0.463, 0.8009], ["O", 0.6404, 0.822, 0.1277], ["O", 0.3037, 0.3943, 0.253], ["O", 0.5972, 0.4879, 0.6131], ["Nb", 0.609, 0.0927, 0.3604], ["Nb", 0.1755, 0.6302, 0.4887], ["O", 0.0168, 0.3184, 0.3133], ["O", 0.0866, 0.979, 0.6885], ["O", 0.3256, 0.0651, 0.7737], ["O", 0.0248, 0.911, 0.9272], ["Mg", 0.1471, 0.1209, 0.4446], ["O", 0.3296, 0.3231, 0.7262], ["O", 0.6189, 0.1193, 0.9472], ["O", 0.8193, 0.473, 0.0156], ["O", 0.0726, 0.3044, 0.6759], ["O", 0.0471, 0.1433, 0.0995], ["O", 0.1856, 0.3579, 0.9012], ["O", 0.4849, 0.0709, 0.472], ["O", 0.6265, 0.0709, 0.1869], ["O", 0.9813, 0.1834, 0.4926], ["Mg", 0.2152, 0.1949, 0.7106], ["O", 0.6786, 0.4267, 0.8378], ["O", 0.5737, 0.6055, 0.9756], ["Mg", 0.4115, 0.749, 0.4602], ["Nb", 0.7477, 0.4253, 0.1707], ["Mg", 0.7615, 0.8166, 0.4465], ["O", 0.1568, 0.7436, 0.6257], ["O", 0.4106, 0.2308, 0.9817], ["O", 0.4809, 0.7129, 0.7658], ["O", 0.7506, 0.4129, 0.34], ["O", 0.0535, 0.4152, 0.0889], ["O", 0.8201, 0.6334, 0.4928], ["Mg", 0.5462, 0.216, 0.1047], ["Nb", 0.0493, 0.8766, 0.5675], ["Mg", 0.1278, 0.4703, 0.7741], ["Nb", 0.6569, 0.979, 0.0255], ["O", 0.3988, 0.6894, 0.1157], ["O", 0.9093, 0.2943, 0.8624], ["O", 0.2509, 0.6005, 0.8259], ["O", 0.3756, 0.8618, 0.5908], ["O", 0.4262, 0.341, 0.4842], ["O", 0.658, 0.5878, 0.1964], ["O", 0.6878, 0.963, 0.4056], ["O", 0.8909, 0.381, 0.4963], ["O", 0.2559, 0.8414, 0.8182], ["Mg", 0.0544, 0.2651, 0.9738], ["Mg", 0.6599, 0.1224, 0.7624], ["Mg", 0.8761, 0.8301, 0.8939], ["Nb", 0.0589, 0.3649, 0.5196], ["O", 0.3069, 0.9042, 0.2168], ["O", 0.931, 0.7744, 0.7213], ["O", 0.1964, 0.3026, 0.4575], ["O", 0.8302, 0.7685, 0.2929], ["O", 0.2692, 0.7044, 0.3716], ["O", 0.8918, 0.5621, 0.202], ["Mg", 0.833, 0.0719, 0.5258], ["Mg", 0.609, 0.8425, 0.7479], ["O", 0.5988, 0.3815, 0.1176], ["O", 0.0499, 0.7366, 0.4339], ["Mg", 0.9577, 0.177, 0.7335], ["Nb", 0.9903, 0.562, 0.0519], ["Nb", 0.4031, 0.021, 0.6197], ["Nb", 0.7616, 0.713, 0.1583], ["O", 0.7069, 0.8968, 0.889], ["O", 0.0954, 0.141, 0.8425], ["O", 0.0662, 0.9305, 0.2072], ["O", 0.4848, 0.9433, 0.0361]]}, "structure_after_r2scan": {"lattice_angstrom": [[11.343, 0.113, 0.034], [0.113, 11.664, -0.026], [0.034, -0.026, 11.016]], "sites_fractional": [["O", 0.5149, 0.7971, 0.33], ["Mg", 0.7552, 0.4734, 0.5244], ["O", 0.5805, 0.2479, 0.6745], ["O", 0.8936, 0.0954, 0.2903], ["Mg", 0.2202, 0.0366, 0.1651], ["O", 0.1222, 0.6382, 0.0948], ["Mg", 0.4094, 0.0626, 0.9232], ["O", 0.893, 0.8964, 0.5195], ["O", 0.1304, 0.512, 0.6052], ["Nb", 0.3429, 0.2657, 0.3475], ["O", 0.871, 0.7117, 0.0259], ["Nb", 0.4883, 0.3669, 0.6385], ["O", 0.5335, 0.005, 0.7212], ["Nb", 0.5757, 0.5751, 0.8151], ["O", 0.2502, 0.0307, 0.9945], ["O", 0.364, 0.4746, 0.0243], ["O", 0.7174, 0.1958, 0.427], ["Nb", 0.8358, 0.4434, 0.8441], ["Mg", 0.1309, 0.419, 0.241], ["O", 0.4853, 0.2136, 0.2732], ["O", 0.8111, 0.1029, 0.6905], ["Mg", 0.5038, 0.5305, 0.1178], ["Mg", 0.9365, 0.6342, 0.3594], ["O", 0.8263, 0.2813, 0.1828], ["Nb", 0.8755, 0.2604, 0.3625], ["O", 0.2432, 0.1447, 0.2964], ["O", 0.2659, 0.1124, 0.5628], ["O", 0.7221, 0.6582, 0.8046], ["Mg", 0.276, 0.622, 0.0158], ["Nb", 0.1496, 0.9928, 0.8659], ["O", 0.1345, 0.9456, 0.4464], ["O", 0.8228, 0.9643, 0.0687], ["Nb", 0.454, 0.8256, 0.1773], ["O", 0.9908, 0.5349, 0.8785], ["O", 0.3367, 0.6315, 0.5764], ["Nb", 0.9556, 0.0303, 0.1501], ["O", 0.8499, 0.5156, 0.6864], ["Nb", 0.3517, 0.3596, 0.9061], ["O", 0.6877, 0.7845, 0.6108], ["Nb", 0.8153, 0.6869, 0.6624], ["O", 0.0904, 0.5209, 0.3865], ["Mg", 0.1706, 0.8348, 0.3097], ["Nb", 0.3044, 0.7224, 0.7325], ["O", 0.451, 0.4646, 0.7983], ["O", 0.6394, 0.8174, 0.123], ["O", 0.299, 0.3844, 0.2535], ["O", 0.5961, 0.4924, 0.6143], ["Nb", 0.6084, 0.0952, 0.3615], ["Nb", 0.1805, 0.6334, 0.4862], ["O", 0.0173, 0.3239, 0.3238], ["O", 0.0849, 0.9678, 0.6917], ["O", 0.3174, 0.065, 0.7732], ["O", 0.0236, 0.9298, 0.9427], ["Mg", 0.1383, 0.1172, 0.4419], ["O", 0.3457, 0.3091, 0.7287], ["O", 0.6186, 0.1149, 0.947], ["O", 0.8173, 0.4777, 0.0169], ["O", 0.0761, 0.3152, 0.6745], ["O", 0.0398, 0.1462, 0.0866], ["O", 0.1891, 0.3565, 0.8976], ["O", 0.48, 0.0737, 0.4718], ["O", 0.6284, 0.0665, 0.188], ["O", 0.9702, 0.165, 0.4917], ["Mg", 0.2156, 0.2032, 0.7092], ["O", 0.6756, 0.4284, 0.8331], ["O", 0.5662, 0.5993, 0.9713], ["Mg", 0.4148, 0.747, 0.463], ["Nb", 0.7515, 0.4244, 0.178], ["Mg", 0.7508, 0.8184, 0.4449], ["O", 0.1551, 0.7432, 0.6263], ["O", 0.415, 0.2308, 0.9828], ["O", 0.4763, 0.7167, 0.7668], ["O", 0.759, 0.4133, 0.3503], ["O", 0.0489, 0.4137, 0.085], ["O", 0.8236, 0.6354, 0.4945], ["Mg", 0.5542, 0.2176, 0.1019], ["Nb", 0.0483, 0.8733, 0.5651], ["Mg", 0.1282, 0.4767, 0.7785], ["Nb", 0.6552, 0.9748, 0.0238], ["O", 0.4017, 0.6876, 0.1198], ["O", 0.9049, 0.3009, 0.8535], ["O", 0.2472, 0.6079, 0.8331], ["O", 0.3724, 0.8636, 0.5904], ["O", 0.4264, 0.3389, 0.4842], ["O", 0.6577, 0.5867, 0.1983], ["O", 0.6927, 0.9725, 0.4185], ["O", 0.8937, 0.3654, 0.5138], ["O", 0.2516, 0.8464, 0.8235], ["Mg", 0.0497, 0.2693, 0.965], ["Mg", 0.6592, 0.1197, 0.7608], ["Mg", 0.8797, 0.8435, 0.9032], ["Nb", 0.0634, 0.3792, 0.517], ["O", 0.3156, 0.9022, 0.2213], ["O", 0.9278, 0.7758, 0.7313], ["O", 0.1938, 0.298, 0.4616], ["O", 0.8254, 0.7676, 0.2911], ["O", 0.275, 0.703, 0.3668], ["O", 0.8895, 0.5626, 0.2052], ["Mg", 0.8272, 0.0568, 0.5235], ["Mg", 0.5964, 0.8482, 0.7467], ["O", 0.6027, 0.3802, 0.1251], ["O", 0.0551, 0.7374, 0.4273], ["Mg", 0.9511, 0.1894, 0.7135], ["Nb", 0.9891, 0.5608, 0.0521], ["Nb", 0.3939, 0.0198, 0.6171], ["Nb", 0.7591, 0.7071, 0.1557], ["O", 0.7033, 0.894, 0.8824], ["O", 0.0905, 0.1449, 0.8303], ["O", 0.0771, 0.9359, 0.2018], ["O", 0.484, 0.9406, 0.0352]]}, "run_times": ["r²SCAN and HSE06 on the channel's crystal in our DFT code (8 atoms): 8 s on 16 vCPUs (Intel Xeon).", "melt and quench of the insulator on the channel with PET-MAD, 10 runs (279 atoms): 679 to 2,061 s each on 16 vCPUs (AMD EPYC, Intel Xeon).", "r²SCAN relaxation of the stack in our DFT code, 10 runs (375 atoms): 231 to 369 s each on 16 vCPUs (AMD EPYC, Intel Xeon).", "melt, quench and vibrations of the glass with PET-MAD, on its energy's gradient, 6 runs (110 atoms): 4,148 to 4,518 s each on 4 vCPUs (AMD EPYC).", "r²SCAN relaxation of the glass in our DFT code, 6 runs (110 atoms): 170 to 470 s each on 16 vCPUs (AMD EPYC, Intel Xeon).", "levels of the glass in our DFT code, once with HSE06 and twice with dielectric-dependent PBE0, 6 runs (110 atoms): 297 to 519 s each on 16 vCPUs (AMD EPYC)."]}